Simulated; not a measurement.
{"formula": "GdAg2InO4", "space_group": "P-3m1", "property": "band gap", "method": {"name": "HSE06, without phonons or spin–orbit coupling", "program": "dft", "known_error": "In our tests on 80 compounds of Cu or Ag, HSE06 missed the measured gap by 0.35 eV on average, and was usually too narrow."}, "notes": ["Whether the gap is direct is judged in the zone of the magnetic cell, which is twice as large as the crystal's primitive cell and folds its bands.", "HSE06 with spin–orbit coupling isn't set up here for magnets.", "Spin–orbit coupling, which is left out, may change this gap.", "The remaining notes are on the crystal's structure and ground state.", "r²SCAN can choose the wrong magnetic order, or give one to a crystal that really has none."], "structure": {"cell": {"a": 3.438, "c": 12.526}, "sites": [["Ag", "2d", "1/3", "2/3", 0.2541], ["Gd", "1a", 0, 0, 0], ["In", "1b", 0, 0, 0.5], ["O", "2d", "1/3", "2/3", 0.0896], ["O", "2d", "1/3", "2/3", 0.42]], "relaxed_in": "r²SCAN", "starting_structure": "a calculated one from the Open Quantum Materials Database"}, "values": {"band_gap_eV": 1.99, "gap_type": "indirect, but nearly direct", "least_direct_gap_eV": 2.02, "band_gap_with_spin_orbit_eV": null}, "ground_state": {"method": "r²SCAN", "program": "dft", "energy_above_hull_meV_per_atom": 37, "band_gap_eV": 1.1, "magnetic_order": "antiferromagnetic"}, "run_times": {"this_property": ["HSE06 single point with band energies (16 atoms, 36 k-points, bands at 4 k-points, spin-polarised): 35 s on 16 vCPUs (AMD EPYC)."]}}